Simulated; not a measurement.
{"formula": "YbB6", "space_group": "Pm-3m", "property": "formation and cohesive energy", "units": {"formation energy": "eV per atom", "cohesive energy": "eV per atom"}, "notes": ["These energies are for 0 K, without zero-point motion, and without spin–orbit coupling unless their method names it.", "The starting structure is a calculated one from the Materials Project, with 7 atoms in the primitive cell.", "Each ground state has the lowest of a few collinear magnetic orders, which needn't be the real crystal's.", "A method without structure_from relaxed the crystal itself. Its time sums all of its runs on this crystal, with any search of magnetic orders. A method with structure_from starts from that ground state, whose runs its time leaves out, and so does one with relaxed_again_from, which then relaxes the crystal by its own method. Runs on elements and free atoms, which many crystals share, are mostly left out too. Machines differ, so like runs' times can differ severalfold. K-points are counted before symmetry."], "notes_on_several_methods": [{"methods": ["r²SCAN", "r²SCAN+D3", "r²SCAN+D4", "r²SCAN+rVV10", "r²SCAN+rVV10, corrected for spin–orbit coupling", "r²SCAN, corrected for spin–orbit coupling"], "note": "r²SCAN binds trivalent Yb too weakly, by about 0.6 eV for each Yb atom beyond its usual error, and a compound of divalent Yb too weakly as well, in our tests against measurement. It also puts Yb's filled 4f levels too high, which narrows the gap of a compound of divalent Yb or closes it."}], "calculated": {"the local density approximation": [{"method": "LDA", "program": "our DFT code", "notes": ["Its PAW files were made for PBE, and in tests two programs' LDA formation energies typically differed by 0.01 eV per atom, and by 0.02 in oxides."], "values": {"formation energy": -0.403}, "magnetic_order": "none", "vCPU_hours": 0.023, "longest_run": "Our DFT code, LDA single point with band energies (7 atoms, 686 k-points, bands at 142 k-points): 4 s on 4 vCPUs (Intel Xeon)"}], "GGAs": [{"method": "AM05", "program": "VASP 6.6.1", "values": {"formation energy": -0.385}, "magnetic_order": "none"}, {"method": "BLYP", "program": "our DFT code", "values": {"formation energy": -0.443}, "magnetic_order": "none", "vCPU_hours": 0.029, "longest_run": "Our DFT code, BLYP single point with band energies (7 atoms, 686 k-points, bands at 348 k-points): 8 s on 4 vCPUs (Intel Xeon)"}, {"method": "PBE", "program": "VASP 6.6.1", "values": {"formation energy": -0.407}, "magnetic_order": "none"}, {"method": "PBE", "program": "our DFT code", "values": {"formation energy": -0.407}, "magnetic_order": "none", "vCPU_hours": 0.022, "longest_run": "Our DFT code, PBE single point with band energies (7 atoms, 686 k-points, bands at 388 k-points): 5 s on 4 vCPUs (AMD EPYC)"}, {"method": "PBEsol", "program": "our DFT code", "values": {"formation energy": -0.398}, "magnetic_order": "none", "vCPU_hours": 0.024, "longest_run": "Our DFT code, PBEsol single point with band energies (7 atoms, 686 k-points, bands at 387 k-points): 5 s on 4 vCPUs (AMD EPYC)"}, {"method": "PBEsol", "program": "VASP 6.6.1", "values": {"formation energy": -0.398}, "magnetic_order": "none"}, {"method": "revPBE", "program": "our DFT code", "values": {"formation energy": -0.405}, "magnetic_order": "none", "vCPU_hours": 0.031, "longest_run": "Our DFT code, revPBE single point with band energies (7 atoms, 686 k-points, bands at 346 k-points): 8 s on 4 vCPUs (Intel Xeon)"}, {"method": "RPBE", "program": "our DFT code", "values": {"formation energy": -0.405}, "magnetic_order": "none", "vCPU_hours": 0.027, "longest_run": "Our DFT code, RPBE single point with band energies (7 atoms, 686 k-points, bands at 347 k-points): 5 s on 4 vCPUs (AMD EPYC)"}], "GGAs with dispersion forces": [{"method": "BEEF-vdW", "program": "VASP 6.6.1", "values": {"formation energy": -0.405}, "magnetic_order": "none"}, {"method": "optB86b-vdW", "program": "VASP 6.6.1", "values": {"formation energy": -0.415}, "magnetic_order": "none"}, {"method": "optB88-vdW", "program": "VASP 6.6.1", "values": {"formation energy": -0.433}, "magnetic_order": "none"}, {"method": "PBE+D3", "program": "our DFT code", "values": {"formation energy": -0.421}, "magnetic_order": "none", "vCPU_hours": 0.026, "longest_run": "Our DFT code, PBE+D3 single point with band energies (7 atoms, 686 k-points, bands at 387 k-points): 8 s on 4 vCPUs (Intel Xeon)"}, {"method": "rev-vdW-DF2", "program": "VASP 6.6.1", "values": {"formation energy": -0.407}, "magnetic_order": "none"}, {"method": "revPBE+D3", "program": "our DFT code", "values": {"formation energy": -0.426}, "magnetic_order": "none", "vCPU_hours": 0.024, "longest_run": "Our DFT code, revPBE+D3 single point with band energies (7 atoms, 686 k-points, bands at 387 k-points): 5 s on 4 vCPUs (AMD EPYC)"}, {"method": "rVV10", "program": "VASP 6.6.1", "values": {"formation energy": -0.414}, "magnetic_order": "none"}, {"method": "vdW-DF-cx", "program": "VASP 6.6.1", "values": {"formation energy": -0.408}, "magnetic_order": "none"}, {"method": "vdW-DF2", "program": "VASP 6.6.1", "values": {"formation energy": -0.434}, "magnetic_order": "none"}, {"method": "vdW-DF3-opt2", "program": "VASP 6.6.1", "values": {"formation energy": -0.406}, "magnetic_order": "none"}], "meta-GGAs": [{"method": "LAK", "program": "VASP 6.6.1", "values": {"formation energy": -0.462}, "magnetic_order": "none"}, {"method": "MS2", "program": "VASP 6.6.1", "notes": ["In our tests on magnetic metals, MS2's runs in VASP on one structure settled in states up to 0.17 eV per atom apart."], "values": {"formation energy": -0.41}, "magnetic_order": "ferromagnetic, undecided"}, {"method": "revTPSS", "program": "VASP 6.6.1", "notes": ["In our tests this functional took one or more elements, which it isn't run on, to energies that seem too low by over 0.1 eV per atom. A compound could do the same."], "values": {"formation energy": -0.43}, "magnetic_order": "none"}, {"method": "r²SCAN", "program": "our DFT code", "values": {"formation energy": -0.491, "cohesive energy": 6.09}, "magnetic_order": "none", "vCPU_hours": 0.053, "longest_run": "Our DFT code, r²SCAN single point with band energies (7 atoms, 686 k-points, bands at 387 k-points): 11 s on 4 vCPUs (Intel Xeon)"}, {"method": "r²SCAN", "program": "VASP 6.6.1", "values": {"formation energy": -0.492, "cohesive energy": 6.07}, "magnetic_order": "none"}, {"method": "r²SCAN", "program": "ABINIT 10.8.3", "values": {"formation energy": -0.47}, "magnetic_order": "none"}, {"method": "r²SCAN+D3", "program": "our DFT code", "values": {"formation energy": -0.497}, "magnetic_order": "none", "vCPU_hours": 0.047, "longest_run": "Our DFT code, r²SCAN+D3 single point with band energies (7 atoms, 686 k-points, bands at 387 k-points): 6 s on 4 vCPUs (AMD EPYC)"}, {"method": "r²SCAN+D4", "program": "our DFT code", "values": {"formation energy": -0.497}, "magnetic_order": "none", "vCPU_hours": 0.043, "longest_run": "Our DFT code, r²SCAN+D4 single point (7 atoms, 500 k-points, spin-polarised, light settings): 7 s on 4 vCPUs (Intel Xeon)"}, {"method": "r²SCAN+rVV10", "program": "our DFT code", "values": {"formation energy": -0.493, "cohesive energy": 6.21}, "magnetic_order": "none", "vCPU_hours": 0.07, "longest_run": "Our DFT code, r²SCAN+rVV10 relaxation (7 atoms, 256 k-points, 6 steps): 9 s on 4 vCPUs (AMD EPYC)"}, {"method": "r²SCAN-L", "program": "VASP 6.6.1", "notes": ["In our tests this functional took one or more elements, which it isn't run on, to energies that seem too low by over 0.1 eV per atom. A compound could do the same."], "values": {"formation energy": -0.458}, "magnetic_order": "none"}, {"method": "SCAN", "program": "VASP 6.6.1", "values": {"formation energy": -0.45}, "magnetic_order": "none"}, {"method": "r²SCAN+rVV10, corrected for spin–orbit coupling", "program": "our DFT code", "structure_from": "r²SCAN+rVV10", "spin_orbit_shift_from": {"formation energy": "r²SCAN+rVV10+SOC in our DFT code"}, "values": {"formation energy": -0.488}, "vCPU_hours": 0.057, "longest_run": "Our DFT code, r²SCAN+rVV10+SOC single point with band energies (7 atoms, 256 k-points, bands at 11 k-points): 11 s on 4 vCPUs (AMD EPYC)"}, {"method": "r²SCAN, corrected for spin–orbit coupling", "program": "our DFT code", "structure_from": "r²SCAN", "spin_orbit_shift_from": {"formation energy": "r²SCAN+SOC in our DFT code"}, "values": {"formation energy": -0.487}, "vCPU_hours": 0.12, "longest_run": "Our DFT code, r²SCAN+SOC single point with density of states (7 atoms, 256 k-points, 2,048-point k-mesh for the density of states): 23 s on 16 vCPUs (Intel Xeon)"}], "hybrid functionals": [{"method": "B3LYP", "program": "our DFT code", "values": {"formation energy": -0.472}, "magnetic_order": "none", "vCPU_hours": 0.49, "longest_run": "Our DFT code, B3LYP relaxation (7 atoms, 256 k-points, 5 steps): 38 s on 16 vCPUs (AMD EPYC)"}, {"method": "HSE06", "program": "our DFT code", "values": {"formation energy": -0.434}, "magnetic_order": "none", "vCPU_hours": 0.61, "longest_run": "Our DFT code, HSE06 single point with band energies (7 atoms, 256 k-points, bands at 8 k-points): 72 s on 16 vCPUs (AMD EPYC)"}, {"method": "HSE06+D3", "program": "our DFT code", "values": {"formation energy": -0.471}, "magnetic_order": "none", "vCPU_hours": 0.88, "longest_run": "Our DFT code, HSE06+D3 relaxation (7 atoms, 256 k-points, 4 steps): 95 s on 16 vCPUs (AMD EPYC)"}, {"method": "HSEsol", "program": "our DFT code", "values": {"formation energy": -0.432}, "magnetic_order": "none", "vCPU_hours": 0.49, "longest_run": "Our DFT code, HSEsol relaxation (7 atoms, 256 k-points, 4 steps): 41 s on 16 vCPUs (AMD EPYC)"}, {"method": "PBE0", "program": "our DFT code", "values": {"formation energy": -0.437}, "magnetic_order": "none", "vCPU_hours": 0.66, "longest_run": "Our DFT code, PBE0 relaxation (7 atoms, 256 k-points, 5 steps): 51 s on 16 vCPUs (AMD EPYC)"}, {"method": "r²SCAN0", "program": "our DFT code", "values": {"formation energy": -0.499}, "magnetic_order": "none", "vCPU_hours": 0.93, "longest_run": "Our DFT code, r²SCAN0 single point with band energies (7 atoms, 256 k-points, bands at 8 k-points): 1.9 min on 16 vCPUs (AMD EPYC)"}, {"method": "r²SCANh", "program": "our DFT code", "values": {"formation energy": -0.495}, "magnetic_order": "none", "vCPU_hours": 1.0, "longest_run": "Our DFT code, r²SCANh single point with band energies (7 atoms, 256 k-points, bands at 8 k-points): 89 s on 16 vCPUs (AMD EPYC)"}, {"method": "HSE06, corrected for spin–orbit coupling", "program": "our DFT code", "structure_from": "HSE06", "spin_orbit_shift_from": {"formation energy": "r²SCAN+SOC in our DFT code"}, "values": {"formation energy": -0.429}, "vCPU_hours": 3.7, "longest_run": "Our DFT code, HSE06+SOC single point with band energies (7 atoms, 256 k-points, bands at 13 k-points): 6.0 min on 16 vCPUs (AMD EPYC)"}]}, "without_a_value": [{"methods": ["OFR2 in VASP"], "why": "Our set-up doesn't run it."}]}